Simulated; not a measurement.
{"formula": "C12H18CuN4O4", "space_group": "P2_1", "property": "orbital make-up of the electronic states", "method": {"name": "r²SCAN+rVV10, with Löwdin's projections of the states", "program": "our DFT code", "known_error": "In our tests on 61 crystals, our DFT code and VASP agreed within 0.05 eV on a centre and 1 point on a share nine times in ten, but another choice of orbitals often changes a share by 10 to 60% of itself, and typically moves a centre by 0.1 eV, or by 0.3 for an early metal's d and 0.7 for a metal's p."}, "notes": ["Our DFT code projects the states on free atoms' orbitals, made orthogonal by Löwdin's method, and our own script averages over energy, so counts and shares are approximate.", "A shell's centre is the mean energy of the middle 80% of its filled states, over all its element's atoms, and its marks are the means around their 10% and 90% points. Its count includes its share of the bonds, so a formally empty shell has one too.", "Energies are from the valence-band top, and states are counted down to −12 eV. A shell may have gaps between its marks, so its centre is a mean and needn't be a level. Weight in a distant band can pull a mark far out, and the centre too.", "The shares of the highest filled and the lowest empty state are means over any states that are degenerate with them. Those within 0.3 eV can differ, since a flatter band nearby can outweigh that state.", "The rest of the states lies in shells that aren't named, such as most elements' outer s, or in no orbital, as between the atoms. Most metals' empty p shells aren't projected on, so their neighbours' counts and shares take in part of that weight.", "The remaining notes are on the crystal's structure and ground state.", "r²SCAN binds monovalent Cu in oxides too weakly against divalent Cu and the metal, by about 0.1 eV for each Cu atom in our test against measurement. So it makes Cu₂O unstable against CuO and Cu, though the real one is stable.", "Without a U, the gap in r²SCAN+rVV10 of a compound with moments on an open d shell can be several times too narrow.", "r²SCAN+rVV10 can choose the wrong magnetic order, or give one to a crystal that really has none."], "caution": "Some of these results are doubtful; see the notes after them.", "structure": {"cell": {"a": 6.645, "b": 10.286, "c": 9.846, "beta": 102.84}, "sites": [["N", "2a", 0.0068, 0, 0.4155], ["N", "2a", 0.0692, 0.6258, 0.8509], ["N", "2a", 0.219, 0.9644, 0.0923], ["N", "2a", 0.2991, 0.8599, 0.3332], ["H", "2a", -0.0062, 0.0742, 0.4819], ["H", "2a", 0.0497, 0.3226, 0.4865], ["H", "2a", 0.0477, 0.7239, 0.8584], ["H", "2a", 0.1131, 0.6478, 0.0697], ["H", "2a", 0.173, 0.9086, 0.5965], ["H", "2a", 0.1935, 0.3994, 0.7439], ["H", "2a", 0.2562, 0.5213, 0.0188], ["H", "2a", 0.2407, 0.6924, 0.7114], ["H", "2a", 0.2256, 0.0916, 0.8076], ["H", "2a", 0.3023, 0.5203, 0.3686], ["H", "2a", 0.3197, 0.4752, 0.6247], ["H", "2a", 0.191, 0.4326, 0.2463], ["H", "2a", 0.2904, 0.2041, 0.0371], ["H", "2a", 0.3555, 0.2775, 0.3608], ["H", "2a", 0.387, 0.5976, 0.8469], ["H", "2a", 0.4146, 0.1585, 0.6297], ["H", "2a", 0.446, 0.8774, 0.9087], ["H", "2a", 0.5111, 0.1689, 0.4272], ["Cu", "2a", 0.1721, 0.0259, 0.2677], ["C", "2a", 0.0558, 0.9714, 0.9874], ["C", "2a", 0.0794, 0.8809, 0.4944], ["C", "2a", 0.1061, 0.5699, 0.9928], ["C", "2a", 0.1968, 0.487, 0.6816], ["C", "2a", 0.2135, 0.7963, 0.4222], ["C", "2a", 0.2367, 0.6059, 0.775], ["C", "2a", 0.3401, 0.1683, 0.8313], ["C", "2a", 0.3662, 0.8649, 0.1079], ["C", "2a", 0.3756, 0.2314, 0.9596], ["C", "2a", 0.4066, 0.8039, 0.2403], ["C", "2a", 0.4484, 0.2042, 0.7311], ["C", "2a", 0.4758, 0.8289, 0.009], ["O", "2a", 0.0234, 0.9049, 0.8774], ["O", "2a", 0.2338, 0.6773, 0.4537], ["O", "2a", 0.3144, 0.4375, 0.3235], ["O", "2a", 0.3736, 0.1824, 0.3691]], "relaxed_in": "r²SCAN+rVV10", "starting_structure": "a measured one from the Crystallography Open Database"}, "values": {"filled_shells": {"N 2p": {"electrons_per_atom": 3.7, "centre_eV": -5.37, "lower_mark_eV": -9.8, "upper_mark_eV": -1.1}, "H 1s": {"electrons_per_atom": 0.6, "centre_eV": -6.51, "lower_mark_eV": -10.1, "upper_mark_eV": -3.7}, "Cu 3d": {"electrons_per_atom": 9.3, "centre_eV": -2.23, "lower_mark_eV": -4.7, "upper_mark_eV": -0.7}, "C 2p": {"electrons_per_atom": 2.7, "centre_eV": -5.82, "lower_mark_eV": -9.7, "upper_mark_eV": -2.0}, "O 2p": {"electrons_per_atom": 4.9, "centre_eV": -4.46, "lower_mark_eV": -8.5, "upper_mark_eV": -1.7}}, "shares_within_0.3_eV_of_the_valence_band_top_percent": {"N 2p": 34, "Cu 3d": 30, "C 2p": 17, "O 2p": 10, "H 1s": 2, "the rest": 6}, "shares_within_0.3_eV_of_the_conduction_band_bottom_percent": {"Cu 3d": 52, "N 2p": 27, "C 2p": 8, "O 2p": 3, "H 1s": 2, "the rest": 8}, "shares_of_the_highest_filled_state_percent": {"N 2p": 45, "Cu 3d": 30, "O 2p": 8, "C 2p": 7, "H 1s": 2, "the rest": 8}, "shares_of_the_lowest_empty_state_percent": {"Cu 3d": 52, "N 2p": 27, "C 2p": 8, "O 2p": 3, "H 1s": 2, "the rest": 8}}, "ground_state": {"method": "r²SCAN+rVV10", "program": "our DFT code", "energy_above_hull_meV_per_atom": 167, "magnetic_order": "antiferromagnetic", "kind_of_order_is_decided_in_this_method": false}, "notes_on_the_results": {"notes": ["What a shell has below the lowest energy that is counted, as in the 2s bands of N, O and F, is left out, so its count can be short. That limit may run through a band here, so the marks and centres of H 1s may depend on it.", "The remaining notes are on the crystal's structure and ground state.", "The magnetic order is undecided, since the lowest states are too close to rank with confidence.", "The gap depends on the order: in r²SCAN+rVV10 and on the same k-points, another state, with a net moment of 1.0 μB per formula unit, has a gap that is 0.11 eV narrower."]}, "run_times": {"this_property": ["Our DFT code, r²SCAN+rVV10 single point with density of states (78 atoms, 36 k-points, 324-point k-mesh for the density of states, spin-polarised): 10 min on 16 vCPUs (AMD EPYC)."]}}